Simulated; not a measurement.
{"formula": "Cd5Se4S", "space_group": "P3m1", "property": "spontaneous polarisation and its reversal", "method": {"name": "r²SCAN+rVV10, by the Berry phase along a path from a relaxed non-polar structure, at 0 K", "program": "The DFT code, with our own scripts for that structure, the path, the branch and the barrier", "known_error": "In our tests on 22 ferroelectric phases, the polarisation at 0 K was typically 28% from the one measured at finite temperature and usually too high, by half or more in all five with barriers under 5 meV per atom. At worst it was 6.6 times the measured one in SrBi₂Ta₂O₉ and 3.5 times in Sn₂P₂S₆, or 1.9 and 2.3 times other published values, which we took up only after seeing those misses. No measurement tests the barrier or the field."}, "notes": ["The polarisation is the change from the reference, a non-polar structure halfway to the reversed crystal, on the one branch that the Berry phase follows over 6 points of a path from there to the crystal, which are interpolated and not relaxed. It is the charge that this route carries, and one that moves other atoms, or turns whole molecules, can give another size or the opposite sign.", "The reference was relaxed with its symmetry held, and is given with its own axes, origin and order of sites.", "The shifts of the crystal's sites run from the reference to the crystal, and are measured from the mean of the S atoms.", "The reference is the top of the path. Another route could be easier.", "The ideal field comes from the path's steepest slope of the energy against the polarisation, with the whole crystal turning over at once. Real crystals switch at far lower fields, by moving the walls between domains, if they don't break down first.", "The search went on to far references, which take a large shear, or a shift of over 1.2 Å for some atom or 0.56 Å as a root mean square.", "Of three far references that were found, DFT was given only the one that a learned potential, PET-OMat, chose after relaxing each itself. No value here is the potential's.", "References were sought only in the crystal's primitive cell. An antipolar order that needs a larger cell wasn't tried, and could lie far lower, even below the crystal.", "Beside a near reference, a far one is taken for the top of the polar well only where a firm path with a low barrier leads to it."], "caution": "The crystal's structure or ground state is in some doubt; see the notes after the results.", "structure": {"cell": {"a": 4.281, "c": 34.916}, "sites": [["Cd", "1a", 0, 0, 0], ["Cd", "1a", 0, 0, 0.1952], ["Cd", "1a", 0, 0, 0.3902], ["Cd", "1a", 0, 0, 0.5934], ["Cd", "1a", 0, 0, 0.7966], ["Cd", "1b", "1/3", "2/3", 0.0934], ["Cd", "1b", "1/3", "2/3", 0.2885], ["Cd", "1b", "1/3", "2/3", 0.4918], ["Cd", "1b", "1/3", "2/3", 0.695], ["Cd", "1b", "1/3", "2/3", 0.8983], ["Se", "1a", 0, 0, 0.1193], ["Se", "1a", 0, 0, 0.3145], ["Se", "1a", 0, 0, 0.5177], ["Se", "1a", 0, 0, 0.7209], ["Se", "1a", 0, 0, 0.9241], ["Se", "1b", "1/3", "2/3", 0.4161], ["Se", "1b", "1/3", "2/3", 0.6193], ["Se", "1b", "1/3", "2/3", 0.8225], ["S", "1b", "1/3", "2/3", 0.0207], ["S", "1b", "1/3", "2/3", 0.2159]], "relaxed_in": "r²SCAN+rVV10", "starting_structure": "a calculated one from the Alexandria database"}, "values": {"spontaneous_polarisation_μC_per_cm2": 49.7, "switching_barrier_upper_bound_meV_per_atom": 85.7, "polar_well_depth_upper_bound_meV_per_atom": 85.7, "ideal_switching_field_upper_bound_MV_per_cm": 24.9, "its_components_along_the_axes_μC_per_cm2": {"c": -49.7}, "quanta_between_branches_μC_per_cm2": {"c": 101}, "shifts_along_the_polarisation_Å": {"Cd1": 0.7, "Cd2": 0.75, "Cd3": 0.93, "Cd4": 0.87, "Cd5": 0.81, "Cd6": 0.87, "Cd7": 0.76, "Cd8": 0.84, "Cd9": 0.9, "Cd10": 0.98, "Se1": -0.03, "Se2": -0.01, "Se3": -0.02, "Se4": -0.05, "Se5": -0.06, "Se6": -0.05, "Se7": -0.04, "Se8": -0.02, "S1": 0.02, "S2": -0.02}, "reference_band_gap_eV": 0.82, "reference_energy_above_the_crystal_meV_per_atom": 85.7, "reference_structure": {"space_group": "P-6m2", "cell": {"a": 4.549, "c": 29.511}, "sites": [["Cd", "1a", 0, 0, 0], ["Cd", "1d", "1/3", "2/3", 0.5], ["Cd", "2g", 0, 0, 0.2016], ["Cd", "2g", 0, 0, 0.4017], ["Cd", "2h", "1/3", "2/3", 0.1024], ["Cd", "2h", "1/3", "2/3", 0.308], ["Se", "1b", 0, 0, 0.5], ["Se", "1c", "1/3", "2/3", 0], ["Se", "2g", 0, 0, 0.1013], ["Se", "2g", 0, 0, 0.3041], ["Se", "2h", "1/3", "2/3", 0.2037], ["S", "2h", "1/3", "2/3", 0.4029]]}}, "ground_state": {"method": "r²SCAN+rVV10", "program": "dft", "energy_above_hull_meV_per_atom": 5, "magnetic_order": "none"}, "notes_on_the_results": {"notes": ["The path has a gap at every point that was calculated.", "A far one, in space group P4/mmm, lies 57.1 meV per atom above the crystal. It gives no polarisation, since it has no gap, or one under 0.15 eV, in r²SCAN+rVV10 (whose gaps are usually too narrow).", "The remaining notes are on the crystal's structure and ground state.", "At its size, the gap in r²SCAN+rVV10 is typically 20 to 40% too narrow, by our tests, and can be under half the real one."]}, "run_times": {"this_property": ["r²SCAN+rVV10 relaxation, 6 runs (20 atoms): from 10 s (49 k-points, 4 steps) to 56 s (196 k-points, 2 steps) on 16 vCPUs, summing to 2.5 min.", "r²SCAN+rVV10 single point (20 atoms, 128 k-points): 10 s on 16 vCPUs (AMD EPYC).", "r²SCAN+rVV10 single point with band energies, 5 runs (20 atoms): from 27 s (98 k-points, bands at 6 k-points) to 48 s (100 k-points, bands at 109 k-points) on 16 vCPUs (Intel Xeon), summing to 3.1 min.", "r²SCAN+rVV10 single point with Berry-phase polarisation (20 atoms, 72 k-points): 73 s on 4 vCPUs (Intel Xeon).", "r²SCAN+rVV10 single point with Berry-phase polarisation, 5 runs (20 atoms, 72 k-points): 11 to 26 s each on 16 vCPUs, summing to 1.7 min.", "The learned potential PET-OMat, screening of polarisation-switching paths (20 atoms, 3 paths): 30 s on 4 vCPUs (AMD EPYC).", "Together these used 2.1 vCPU-hours."]}}